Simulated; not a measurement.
{"formula": "AgAuS2", "space_group": "P2_1/c", "property": "refractive index and optical absorption", "method": {"name": "r²SCAN by independent particles, moved to HSE06's gap, without excitons, local fields, phonons or spin–orbit coupling", "program": "dft", "known_error": "In our tests on 54 crystals with direct gaps over 1.2 eV, it missed the refractive index measured below the gap by 3% on average, while Abbe numbers were about a quarter too high, and absorption near the edge was often only half the measured."}, "notes": ["If p, d or f levels of Au form a band edge, spin–orbit coupling mixes them, which can brighten a weak or forbidden transition, though not one that parity forbids, and can shrink the spread between polarisations.", "The onsets share the error of HSE06's gap. In our tests on 80 compounds of Cu or Ag, HSE06 missed the measured gap by 0.35 eV on average, and was usually too narrow.", "Coordinates of k are in the reciprocal axes of the conventional cell.", "The remaining notes are on the crystal's structure and ground state.", "r²SCAN puts Cu's and Ag's filled d levels too high, so such a compound's gap is typically 0.6 to 1.1 eV too narrow, and can close."], "values": {"refractive_index_at_long_wavelengths": 3.4, "electronic_permittivity": 11.8, "refractive_index_at_589_nm": 4.29, "refractive_index_at_589_nm_by_polarisation": {"along b": 3.49, "at 50° from c": 3.65, "at 31° from a": 5.72}, "birefringence_at_long_wavelengths": 1.101, "birefringence_at_589_nm": 2.232, "abbe_number": null, "onset_of_direct_absorption_at_1_per_μm_eV": 1.39, "onset_above_band_gap_eV": 0.54, "onset_of_direct_absorption_at_10_per_μm_eV": 1.8, "direct_absorption_at_589_nm_per_μm": 27, "efficiency_of_an_ideal_solar_cell_0.5_μm_thick_by_direct_absorption_percent": 16.7}, "structure": {"cell": {"a": 6.17, "b": 8.838, "c": 6.444, "beta": 109.27}, "sites": [["Ag", "4e", 0.2166, 0.1134, -0.0016], ["Au", "4e", 0.2803, 0.6333, 0.979], ["S", "4e", 0.0589, 0.6955, 0.2105], ["S", "4e", 0.4965, 0.0467, 0.7359]], "relaxed_in": "r²SCAN", "starting_structure": "a guess, made by putting other elements into another crystal's structure, and relaxing or resizing it with learned potentials"}, "ground_state": {"method": "r²SCAN", "program": "dft", "energy_above_hull_meV_per_atom": 0, "magnetic_order": "none"}, "notes_on_the_results": {"notes": ["Every transition is moved up by 0.62 eV, which makes the least direct gap 1.39 eV, as in HSE06. The band gap in HSE06 is 0.85 eV, and without phonons nothing is absorbed between the two.", "The transition across r²SCAN's least direct gap, at a point near k = (0.33, 0.03, −0.38), is weak: its Kane energy 2|p|²/m is 0.70 eV, as a mean over polarisations. The first transition at that point whose mean Kane energy is 1 eV or more lies 1.48 eV higher.", "Some polarisation reaches 1 per μm at 1.39 eV, and at 1.60 eV all of them do, a spread of 0.21 eV. The first polarisation lies at 19° from c and the last along b, 90° apart.", "Up to 8 eV, the mean ε₂, smoothed by 0.1 eV, has peaks of 19 at 2.4 eV, 12 at 3.4 eV and 8.3 at 6.3 eV.", "Light of 589 nm lies above the direct gap, so the index there is the real part of a complex one, which we haven't tested and which can change fast with the wavelength. The mean index doesn't rise from 656 nm to 486, where it is 4.30 and 3.53, so it has no Abbe number.", "The mean indices, the absorption, its onsets and the efficiency are from n and k averaged over the three principal polarisations, whose permittivities are the eigenvalues of the complex tensor. The electronic permittivity is the mean of those eigenvalues in the static limit, and so needn't be the mean index squared. At 589 nm the three polarisations have indices of 3.49, 3.66 and 5.72, and coefficients 4πk/λ of 14, 13 and 54 per μm. The onsets that are given for single polarisations are for linear ones, which needn't be these. Where the polarisations differ much, a real film or powder can be far from their mean, depending on its grains' size and orientation.", "Sunlight (AM1.5G) offers 52.4 mA/cm² above the band gap of 0.85 eV, of which a film 500 nm thick on a mirror, with no reflection at its front, absorbs 33.1 by direct transitions. With only the radiative loss of a perfect absorber with that gap, a film's efficiency would be 16.7%. With so indirect a gap a real film also absorbs with a phonon's help, as silicon does, and could be far more efficient."]}, "run_times": {"this_property": ["HSE06 single point with band energies (16 atoms, 48 k-points, bands at 7 k-points): 38 s on 16 vCPUs (AMD EPYC).", "HSE06 single point (16 atoms, 48 k-points): 37 s on 16 vCPUs (AMD EPYC).", "r²SCAN single point with independent-particle optics (16 atoms, 100 k-points, 50-point k-mesh for the optics, 164 bands, k·p interpolation between the k-points): 2.1 min on 4 vCPUs (AMD EPYC).", "r²SCAN single point with independent-particle optics (16 atoms, 100 k-points, 1 k-point for the optics, 23 empty bands): 48 s on 4 vCPUs (AMD EPYC).", "Together these used 32 vCPU-minutes."]}}